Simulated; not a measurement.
{"formula": "ZnCoTi(PO4)3", "space_group": "R3c", "property": "orbital make-up of the electronic states", "method": {"name": "r²SCAN+U (U = 2.3 eV on Co and 1.4 eV on Ti), with Löwdin's projections of the states", "program": "our DFT code", "known_error": "In our tests on eleven compounds of Cr to Ni, VASP's U, which acts on other orbitals than our DFT code's, gave the d states 1 to 9 points more of the valence edge, in one made the lowest empty state another band's, and moved the d states' centre up by up to 0.4 eV and the anion's p down by up to 0.6 in the five where those were compared, while another choice of orbitals often changes a share by 10 to 60% of itself."}, "notes": ["Our DFT code projects the states on free atoms' orbitals, made orthogonal by Löwdin's method, and our own script averages over energy, so counts and shares are approximate.", "A shell's centre is the mean energy of the middle 80% of its filled states, over all its element's atoms, and its marks are the means around their 10% and 90% points. Its count includes its share of the bonds, so a formally empty shell has one too.", "What a shell has below the lowest energy that is counted, as in the 2s bands of N, O and F, is left out, so its count can be short.", "In our tests against measurement (in arXiv:1505.05245 and arXiv:2007.11150), r²SCAN put the d states of Zn and Cd 1.6 to 3.2 eV too high.", "Energies are from the valence-band top, and states are counted down to −12 eV, or −17 for Zn 3d. A shell may have gaps between its marks, so its centre is a mean and needn't be a level. Weight in a distant band can pull a mark far out, and the centre too.", "The U lowers the filled states of the shell that it acts on and raises the empty ones, so these figures depend on its size.", "The shares of the highest filled and the lowest empty state are means over any states that are degenerate with them. Those within 0.3 eV can differ, since a flatter band nearby can outweigh that state.", "The rest of the states lies in shells that aren't named, such as most elements' outer s, or in no orbital, as between the atoms. Most metals' empty p shells aren't projected on, so their neighbours' counts and shares take in part of that weight.", "The remaining notes are on the crystal's structure and ground state.", "In our tests on oxides, the gap in r²SCAN with a U missed measured ones by 0.5 eV on average, and was about as often too wide as too narrow.", "r²SCAN+U can choose the wrong magnetic order, or give one to a crystal that really has none."], "caution": "The crystal's structure or ground state is in some doubt; see the notes after the results.", "values": {"filled_shells": {"Zn 3d": {"electrons_per_atom": 10.0, "centre_eV": -4.39, "lower_mark_eV": -5.7, "upper_mark_eV": -2.7}, "Co 3d": {"electrons_per_atom": 6.7, "centre_eV": -4.62, "lower_mark_eV": -7.4, "upper_mark_eV": -1.0}, "Ti 3d": {"electrons_per_atom": 1.9, "centre_eV": -4.13, "lower_mark_eV": -7.4, "upper_mark_eV": -1.2}, "P 3p": {"electrons_per_atom": 1.0, "centre_eV": -5.26, "lower_mark_eV": -6.9, "upper_mark_eV": -2.4}, "O 2p": {"electrons_per_atom": 5.1, "centre_eV": -3.05, "lower_mark_eV": -6.9, "upper_mark_eV": -0.6}}, "shares_within_0.3_eV_of_the_valence_band_top_percent": {"O 2p": 93, "Co 3d": 4, "Zn 3d": 1, "the rest": 1}, "shares_within_0.3_eV_of_the_conduction_band_bottom_percent": {"Co 3d": 79, "O 2p": 17, "P 3p": 1, "Ti 3d": 1, "the rest": 2}, "shares_of_the_highest_filled_state_percent": {"O 2p": 99, "the rest": 1}, "shares_of_the_lowest_empty_state_percent": {"Co 3d": 80, "O 2p": 16, "P 3p": 1, "Ti 3d": 1, "the rest": 2}}, "structure": {"cell": {"a": 8.543, "c": 20.397}, "sites": [["Zn", "6a", 0, 0, -0.0002], ["Co", "6a", 0, 0, 0.1409], ["Ti", "6a", 0, 0, 0.3528], ["P", "18b", 0.0388, 0.3717, 0.412], ["O", "18b", 0.0035, 0.191, 0.8067], ["O", "18b", 0.0193, 0.1824, 0.4213], ["O", "18b", 0.1414, 0.4642, 0.3505], ["O", "18b", 0.1669, 0.4833, 0.7392]], "relaxed_in": "r²SCAN+U (U = 2.3 eV on Co and 1.4 eV on Ti)", "starting_structure": "a calculated one from the Alexandria database"}, "ground_state": {"method": "r²SCAN+U", "program": "our DFT code", "energy_above_hull_meV_per_atom": 35, "magnetic_order": "antiferromagnetic", "kind_of_order_is_decided_in_this_method": false}, "notes_on_the_results": {"notes": ["The remaining notes are on the crystal's structure and ground state.", "The electrons with a U may settle in several states, and this is the lowest that a search found in this cell."]}, "run_times": {"this_property": ["Our DFT code, r²SCAN+U single point with density of states (36 atoms, 4×4×4 k-mesh, 8×8×8 k-mesh for the density of states, spin-polarised): 3.8 min on 16 vCPUs (AMD EPYC)."]}}